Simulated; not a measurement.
{"formula": "YZn10Al2", "space_group": "Fmmm", "property": "orbital make-up of the electronic states", "method": {"name": "r²SCAN, with Löwdin's projections of the states", "program": "our DFT code", "known_error": "In our tests on 61 crystals, our DFT code and VASP agreed within 0.05 eV on a centre and 1 point on a share nine times in ten, but another choice of orbitals often changes a share by 10 to 60% of itself, and typically moves a centre by 0.1 eV, or by 0.3 for an early metal's d and 0.7 for a metal's p."}, "notes": ["Our DFT code projects the states on free atoms' orbitals, made orthogonal by Löwdin's method, and our own script averages over energy, so counts and shares are approximate.", "A shell's centre is the mean energy of the middle 80% of its filled states, over all its element's atoms, and its marks are the means around their 10% and 90% points. Its count includes its share of the bonds, so a formally empty shell has one too.", "In our tests against measurement (in arXiv:1505.05245 and arXiv:2007.11150), r²SCAN put the d states of Zn and Cd 1.6 to 3.2 eV too high.", "Energies are from the Fermi level, and states are counted down to −17 eV. A shell may have gaps between its marks, so its centre is a mean and needn't be a level. Weight in a distant band can pull a mark far out, and the centre too.", "Densities of states are of both spins, and are converged to about 5%, except beside narrow peaks and in dips. Those at the Fermi level are averaged over about 0.1 eV, so beside a steep edge they take in its tail.", "The d shell of Y is wide enough to take in part of the neighbours' states, so its weight in the filled states and at the Fermi level can be too high."], "caution": "Some of these results are doubtful; see the notes after them.", "values": {"filled_shells": {"Y 4d": {"electrons_per_atom": 2.9, "centre_eV": -2.38, "lower_mark_eV": -6.9, "upper_mark_eV": -0.5}, "Zn 3d": {"electrons_per_atom": 10.0, "centre_eV": -8.01, "lower_mark_eV": -8.7, "upper_mark_eV": -7.5}, "Al 3p": {"electrons_per_atom": 3.2, "centre_eV": -4.44, "lower_mark_eV": -8.7, "upper_mark_eV": -1.2}}, "states_at_the_fermi_level_per_eV_per_atom": 0.22, "mean_states_per_eV_per_atom_in_ranges_from_the_fermi_level": {"−1.5 to 0 eV": 0.27, "−0.3 to 0 eV": 0.24, "0 to 0.3 eV": 0.21, "0 to 1.5 eV": 0.28}, "shares_at_the_fermi_level_percent": {"Y 4d": 20, "Al 3p": 14, "Zn 3d": 2, "the rest": 63}, "states_at_the_fermi_level_per_eV_per_atom_of_its_element": {"Y 4d": 0.57, "Zn 3d": 0.007, "Al 3p": 0.21}}, "structure": {"cell": {"a": 5.297, "b": 12.32, "c": 12.338}, "sites": [["Y", "4a", 0, 0, 0], ["Zn", "8d", 0.25, 0, 0.25], ["Zn", "16m", 0, 0.1082, 0.389], ["Zn", "16m", 0, 0.1767, 0.178], ["Al", "8e", 0.25, 0.25, 0]], "relaxed_in": "r²SCAN", "starting_structure": "a calculated one from the Alexandria database"}, "ground_state": {"method": "r²SCAN", "program": "our DFT code", "energy_above_hull_meV_per_atom": 24, "magnetic_order": "none"}, "notes_on_the_results": {"notes": ["Within 1.5 eV of the Fermi level the density of states, per eV and atom and averaged over about 0.1 eV, is highest (0.42) at the upper end of that range. Within 1.5 eV of the Fermi level it is lowest (0.19) at −0.55 eV.", "The rest of the states lies in shells that aren't named, such as most elements' outer s, or in no orbital, as between the atoms. At the Fermi level it is so large that the named shells are a poor description. Most metals' empty p shells aren't projected on, so their neighbours' counts and shares take in part of that weight.", "The remaining notes are on the crystal's structure and ground state.", "The crystal's relaxation began in space group C2/m with 13 atoms in the primitive cell, and ended within 0.03 Å of the higher symmetry of space group Fmmm."]}, "run_times": {"this_property": ["Our DFT code, r²SCAN single point with density of states (13 atoms, 384 k-points, 2,475-point k-mesh for the density of states): 56 s on 16 vCPUs (AMD EPYC)."]}}